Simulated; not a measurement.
{"film": "amorphous InGaZnO₄ of low density (4.75 g/cm³)", "defect": "an oxygen vacancy", "method": "Plane-wave PAW DFT in VASP 6.6.1, with the potentials In_d, Ga_d_GW, Zn, O and H, at 450 eV, in a periodic amorphous cell of about 72 metal atoms, made self-consistent at the one k-point (¼, ¼, ¼). Each run begins with a rough one in PBEsol, which in a charged cell gives a BRMIX warning, as it starts from neutral atoms. Every run is a single point at a structure that r²SCAN relaxed in our DFT code, in a cell that a learned potential had quenched. A defect's structure is a minimum from a search about one site. It needn't be the lowest there, nor its charge the stable one. The cell has one defect for about 100 O, and a uniform background cancels any charge. Its O are matched to the perfect film's by the least movement, which also names any vacant site, and a distance from the defect is from the nearest of that site and its H. r²SCAN and LAK are meta-GGAs, and HSE06 is a screened hybrid. A quadrupole coupling, as NMR sees it, is C_Q = eQV_zz/h, where V_zz is the largest principal value in size of the electric field gradient at the nucleus, with the atoms at rest and no spin. η is that tensor's asymmetry, from 0 to 1, and near 1 the sign of C_Q means little. Q is 2.85783 for ²H, −25.58 for ¹⁷O, 772 for ¹¹⁵In, 107 for ⁷¹Ga and 122 for ⁶⁷Zn, in mb (Pyykkö, Mol. Phys. 116, 1328, 2018), the last good to 8%. The cores are frozen, so their polarisation is left out. The atoms described are any H, any hydroxyl's O, the nearest metal to any H on metal and, where electrons are trapped, the nearby metal or pair of metals whose spheres gain most s electrons in r²SCAN. Beside an H, those must also match the metals that hold the electrons in our DFT code. If that leaves no O or no metal, the most changed one is added, which is that within 4 Å whose 1s level the defect moves most, up or down. In, Ga and Zn count as bonded to O within 2.65, 2.35 and 2.5 Å, and to H within 2.45, 2.2 and 2.25, and H to O within 1.3.", "film's_making": "The film is modelled by 8 cubic, periodic and stoichiometric cells of 168 atoms, with no surface and no hydrogen of their own. A learned potential cooled each from a melt, at 10 K/ps from 1,900 to 700 K, in a swollen box that it then released, which left it less dense, with wider voids. r²SCAN relaxed the cells to zero pressure, though a cube keeps a shear stress of about 1 GPa, and aged them: it put a vacancy (neutral, and +2) or a proton at each O, or a hydride beside each metal atom, relaxed, undid that and relaxed again, and kept any form that was over 0.04 eV lower with no O–O or metal–metal bond. A wider search can still find lower ones. A sputtered or ALD film isn't made so, and its structure may differ.", "known_errors": "Against PySCF's r²SCAN with all electrons in 11 small molecules, the gradients at In, Ga and Zn were on average 10 to 12% too small with the usual potentials, and 2 to 4% with semicore ones, which free the next s and p shells. With either they were about 4% too small at O, and 3% too large at H. In four cells of amorphous InGaZnO₄, semicore potentials raised In's by 10%, Ga's by 9% and Zn's by 4%. No value here is corrected for that. In five defects' cells with the usual potentials, a cutoff of 600 eV or four k-points moved an element's in r²SCAN by under 1% on average. No larger cell was tried, and no second code has repeated a film.", "lab_check": "Against seven measured couplings of Zn, Ga and O in crystalline oxides and hydroxides, r²SCAN's median miss was 20%, which misses our bar of 15%, LAK's 20% and HSE06's 18%. r²SCAN's were 20 to 26% too small at three Ga, 43% at the one Zn, and up to 17% too large at three O. With semicore potentials, which we tried afterwards, its median miss was 18%. We found none at In or H, or in a film.", "series": "Quadrupole couplings: oxygen vacancies in amorphous InGaZnO₄ of low density (4.75 g/cm³)", "cell": {"name": "cell 1, site 100", "atoms_with_no_defect": "In24 Ga24 Zn24 O96", "side_Å": 13.92, "film's_density_g/cm³": 4.75}, "charge": "0", "metals_about_the_vacant_site_in_the_perfect_film": "InGaZn2", "atoms_within_4_Å_of_the_defect_or_described_below,_by_their_numbers_in_this_cell,_xyz_in_Å": "the vacant site: 0.00 0.00 0.00; O 113: 1.75 -0.70 -0.18; Zn 67: 0.00 1.46 1.46; Ga 26: 0.59 -2.11 -0.14; In 8: 1.42 1.07 -1.42; Zn 53: -0.91 0.28 -2.15; O 79: -1.19 -2.29 -0.59; O 155: 1.58 2.12 0.46; O 105: 0.89 0.01 2.55; O 137: -1.94 1.56 1.63; Zn 58: 2.27 -1.04 1.64; O 151: 0.68 -2.54 1.69; O 93: -2.55 1.12 -1.58; O 156: -1.91 -1.15 2.50; O 164: -0.61 -1.28 -3.14; Ga 46: -0.17 -1.51 3.17; In 4: -2.71 -2.21 0.84; O 90: 1.26 -3.02 -1.64; In 16: -3.68 1.43 0.34; O 96: -3.89 -0.78 0.00", "nuclei": [{"nucleus": "¹⁷O of atom 79", "is": "the most changed O within 4 Å", "neighbours_(and_how_many_O_each_metal_has)": "Ga at 1.84 Å (4 O), In at 2.10 Å (4 O), In at 2.15 Å (6 O)", "from_the_defect_Å": 2.65, "in_the_perfect_film": "Ga at 2.03 Å (5 O), In at 2.09 Å (5 O), In at 2.16 Å (4 O), Zn at 2.21 Å (4 O)", "moved_from_there_Å": 0.32, "in_the_perfect_film_in_r²SCAN": {"C_Q_MHz": -1.52, "η": 0.84}, "C_Q_MHz": {"r²SCAN": 4.92, "LAK": 4.62, "HSE06": 5.15}, "η": {"r²SCAN": 0.28, "LAK": 0.34, "HSE06": 0.24}}, {"nucleus": "¹¹⁵In of atom 8", "is": "a metal with a share of the trapped electrons", "neighbours": "O at 2.14, 2.16 and 2.19 Å; nearest metal Zn at 2.57 Å", "from_the_defect_Å": 2.28, "in_the_perfect_film": "O at 2.10, 2.10, 2.14, 2.17 and 2.26 Å; nearest metal Ga at 3.03 Å", "moved_from_there_Å": 0.59, "s_electrons_gained_in_r²SCAN": 0.21, "in_the_perfect_film_in_r²SCAN": {"C_Q_MHz": 248, "η": 0.29}, "C_Q_MHz": {"r²SCAN": -320, "LAK": -326, "HSE06": -342}, "η": {"r²SCAN": 0.73, "LAK": 0.7, "HSE06": 0.71}}, {"nucleus": "⁶⁷Zn of atom 53", "is": "a metal with a share of the trapped electrons", "neighbours": "O at 1.87 and 1.93 Å; nearest metal In at 2.57 Å", "from_the_defect_Å": 2.35, "in_the_perfect_film": "O at 1.89, 1.94, 1.95 and 2.21 Å; nearest metal Ga at 2.89 Å", "moved_from_there_Å": 0.69, "s_electrons_gained_in_r²SCAN": 0.09, "in_the_perfect_film_in_r²SCAN": {"C_Q_MHz": 27.7, "η": 0.94}, "C_Q_MHz": {"r²SCAN": 46.5, "LAK": 47.3, "HSE06": 47.9}, "η": {"r²SCAN": 0.49, "LAK": 0.47, "HSE06": 0.48}}], "other_atoms_within_4_Å": {"columns": "the atom (and its neighbours), its distance from the defect in Å, C_Q in MHz in the perfect film in r²SCAN, the same here in r²SCAN, LAK and HSE06, and η here in r²SCAN", "rows": ["O 113 (InGaZn, was In2GaZn) 1.90 2.72 5.01 4.75 5.14 0.42", "Zn 67 (4 O, was 5 O) 2.07 18.7 -19.1 -19.5 -20.0 0.68", "Ga 26 (4 O, was 5 O) 2.20 6.1 27.1 26.9 27.9 0.56", "O 155 (In2GaZn) 2.68 4.17 3.58 3.35 3.73 0.88", "O 105 (InGaZn2) 2.70 3.17 2.15 2.09 2.20 0.44", "O 137 (InGaZn, was In2GaZn) 2.98 -2.93 3.71 3.46 3.86 0.91", "Zn 58 (4 O) 2.99 29.3 30.4 30.9 31.1 0.46", "O 151 (InGa2Zn) 3.13 -3.09 -3.31 -3.18 -3.40 0.69", "O 93 (InGaZn2) 3.20 3.28 3.64 3.42 3.80 0.14", "O 156 (InGa2) 3.34 6.23 6.14 5.78 6.33 0.04", "O 164 (InGaZn) 3.45 4.14 2.89 2.72 2.97 0.89", "Ga 46 (5 O) 3.51 17.2 16.8 16.8 17.2 0.12", "In 4 (4 O) 3.60 -360 -318 -315 -341 0.50", "O 90 (InGa3) 3.66 3.50 4.93 4.70 5.06 0.02", "In 16 (6 O) 3.96 159 159 156 166 0.83", "O 96 (In2Zn) 3.97 -5.01 -5.41 -5.07 -5.70 0.83"]}, "run_times": ["r²SCAN ground state, with core levels and field gradients, in VASP, 2 runs (167 to 168 atoms): 685 to 1,046 s each on 16 vCPUs (AMD EPYC, Intel Xeon).", "LAK ground state, with core levels and field gradients, in VASP (167 atoms): 785 s on 16 vCPUs (Intel Xeon).", "HSE06 ground state, with core levels and field gradients, in VASP (167 atoms): 2,868 s on 16 vCPUs (AMD EPYC)."]}